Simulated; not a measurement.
{"formula": "C9H3FMn2O6", "space_group": "C2/c", "property": "band gap", "method": {"name": "HSE06, without phonons or spin–orbit coupling", "program": "dft", "known_error": "We have no test on such magnets, and in our tests on 44 magnetic insulators of 3d metals HSE06 missed the measured gap by 0.7 eV on average."}, "notes": ["HSE06's band edges were sought on its k-mesh, at points where the ground state's bands lie at or near their edges, and where its own levels pointed to a narrower gap. So a place that symmetry doesn't fix is usually taken from those bands, and is only rough.", "Excitations within a partly filled d shell can absorb light far below this gap.", "Coordinates of k are in the reciprocal axes of the conventional cell.", "The remaining notes are on the crystal's structure and ground state.", "r²SCAN+rVV10 can choose the wrong magnetic order, or give one to a crystal that really has none."], "structure": {"cell": {"a": 10.499, "b": 19.202, "c": 5.183, "beta": 114.97}, "sites": [["Mn", "8f", 0.154, 0.0556, 0.1281], ["H", "4e", 0, 0.5399, 0.25], ["H", "8f", 0.1546, 0.2665, 0.1829], ["C", "4e", 0, 0.5964, 0.25], ["C", "4e", 0, 0.7408, 0.25], ["C", "4e", 0, 0.8186, 0.25], ["C", "8f", 0.0875, 0.2952, 0.9944], ["C", "8f", 0.0911, 0.3676, 0.9902], ["C", "8f", 0.1927, 0.4084, 0.2344], ["O", "8f", 0.0767, 0.1513, 0.979], ["O", "8f", 0.2199, 0.3916, 0.4837], ["O", "8f", 0.2519, 0.0392, 0.8357], ["F", "4e", 0, 0.0131, 0.25]], "relaxed_in": "r²SCAN+rVV10", "starting_structure": "a measured one from the Crystallography Open Database"}, "values": {"band_gap_eV": 3.71, "gap_type": "indirect", "valence_top_at": "zone-boundary point k = (0.5, 0.5, 0)", "conduction_bottom_at": "Γ", "least_direct_gap_eV": 3.8, "least_direct_gap_at": "near k = (0.15, 0.54, 0.02)"}, "ground_state": {"method": "r²SCAN+rVV10", "program": "dft", "energy_above_hull_meV_per_atom": 166, "band_gap_eV": 2.08, "magnetic_order": "antiferromagnetic"}, "run_times": {"this_property": ["HSE06 single point with band energies (42 atoms, 16 k-points, bands at 5 k-points, spin-polarised): 99 s on 16 vCPUs (AMD EPYC)."]}}